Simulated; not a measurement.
{"formula": "SrCa4InAl5", "space_group": "P-6m2", "property": "optical response and colour of a metal", "method": {"name": "r²SCAN", "program": "dft", "known_error": "In our tests on 21 metals, its reflectance near 633 nm missed the measured one by 4 percentage points in the median, but by 19 to 28 in copper, TiN and AuAl₂, and in an earlier test by 38 in VN."}, "notes": ["The spectrum is that of independent particles, without local fields or spin–orbit coupling. The free electrons' damping isn't calculated, but taken as 0.1 eV. The transitions between bands are smeared by 0.1 eV, and their lifetimes, which would smooth peaks and dips, are left out.", "A reflectance is a flat surface's at normal incidence, and the colour is that of its mirror reflection in daylight. They and ε are means over polarisations. The film is free-standing and has that mean ε, and the sunlight is AM1.5G. The sphere is far smaller than the wavelength, and a value for a range is a mean over photon energy. The dip is the lowest clear local minimum from 390 to 750 nm, and its place is only rough.", "The lowest plasmon is taken as the first energy at which ε₁ rises through zero with an ε₂ under 2, or under 5 if that zero is sharp. The strongest peak of energy loss can lie far higher. Over 8 eV ε₁ often grazes zero, so the plasmon can be many eV wide, and another zero could have counted. Its energy hasn't been tested against measurement."], "structure": {"cell": {"a": 5.636, "c": 10.547}, "sites": [["Sr", "1a", 0, 0, 0], ["Ca", "2h", "1/3", "2/3", 0.3294], ["Ca", "2i", "2/3", "1/3", 0.1944], ["In", "1c", "1/3", "2/3", 0], ["Al", "2g", 0, 0, 0.2997], ["Al", "3k", 0.8289, 0.1711, 0.5]], "relaxed_in": "r²SCAN", "starting_structure": "a calculated one from the Open Quantum Materials Database"}, "values": {"unscreened_plasma_energy_of_free_electrons_eV": 2.77, "least_unscreened_plasma_energy_over_polarisations_eV": 2.69, "polarisation_of_plasmon_and_onset": "none, as they are those of the mean ε", "lowest_plasmon_eV": 11.71, "interband_onset_eV": null, "reflectance_percent": {"450 nm": 55, "550 nm": 54, "633 nm": 53, "650 nm": 53}, "permittivity_at_633_nm": {"ε1": -1.1, "ε2": 18}, "dip_in_reflectance": {"wavelength_nm": 670, "reflectance_percent": 53}, "interband_ε2": {"0.5 eV": 63, "0.75 eV": 43, "1 eV": 33, "1.25 eV": 26, "1.5 eV": 20, "2 eV": 18, "3 eV": 11, "5 eV": 4.3}, "plasmonic_quality_−ε1/ε2_at_633_nm": 0.07, "colour_CIELAB": {"L*": 78, "a*": 0, "b*": -1, "C*": 1}, "sunlight_absorbed_by_an_opaque_piece_percent": 42, "daylight_through_a_10_nm_film_percent": 26, "width_of_hyperbolic_range_eV": 0.0, "absorption_of_a_small_sphere_in_water_um2_per_um3": {"400 to 700 nm": 19, "700 to 1350 nm": 6.4}, "mean_interband_ε2_from_800_to_2500_nm": 35}, "ground_state": {"method": "r²SCAN", "program": "dft", "energy_above_hull_meV_per_atom": 30, "magnetic_order": "none"}, "notes_on_the_results": {"notes": ["The free electrons' plasma energy is 2.77 eV (2.7 across c and 2.9 along c). With the transitions between bands, the lowest plasmon lies at 11.71 eV, where the mean ε₁ rises through zero and ε₂, with the free electrons' part, is 0.15.", "The mean ε₂ of the transitions between bands is already over 1 at 0.3 eV, the lowest energy that is looked at, so no onset is given. A clear window, in which it stays under 1 just above the plasmon, is looked for only where the plasmon lies under 5 eV.", "The absorption of a small sphere of it in water has no strong, clear peak between 0.5 and 5 eV, but rises to 127 μm² per μm³ by 5 eV. The sphere's plasmon needs ε₁ near −3.5 and a small ε₂.", "From 1.77 eV to 1.94 eV, ε₁ is negative for one polarisation and positive for another. But to count as hyperbolic it has to be larger in size than ε₂ in both, and no such range is 0.05 eV wide. Within that stretch it comes nearest at 1.84 eV, where ε is −2.1 + 18i across c and 1.0 + 16i along c."]}, "run_times": {"this_property": ["r²SCAN single point with independent-particle optics (11 atoms, 256 k-points, 145 bands, k·p interpolation between the k-points): 1.7 min on 4 vCPUs (AMD EPYC)."]}}